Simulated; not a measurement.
{"formula": "Ge2S3I2", "space_group": "P-3", "property": "relaxed structure and formation energy", "method": {"name": "r²SCAN+rVV10", "program": "dft", "known_error": "On crystals of molecules or chains in our tests, it missed measured formation enthalpies by 0.07 eV per atom and volumes by 3% on average. Its competing phases and elements may have used any of our builds. Put on one zero, their energies agreed within 0.13 meV per atom in nine of ten, but about one magnetic run in fifty ended in another state."}, "notes": ["A learned potential took the relaxation's first steps, and DFT finished it. No distortion of lower symmetry was looked for, except any that an order of spins or orbitals brings, so the crystal may be unstable against one.", "The values with spin–orbit coupling rest on a further run, with no atom moved. All the others leave it out.", "The hull is built from a list of measured and predicted phases of these elements, in the same method. Most of those were relaxed by a learned potential and then loosely by DFT, which in a few left the potential's cell as it was.", "The cohesive energy is relative to free atoms, and not to free molecules.", "A label such as Ge1 counts that element's sites, in the structure's order.", "Another structure of this formula may hold other molecules, as an isomer does, and then isn't a form of the same compound.", "In a crystal of molecules, the gap in r²SCAN+rVV10 was typically 35 to 45% narrower than by G₀W₀ in our tests.", "With spin–orbit coupling a gap in r²SCAN+rVV10 is usually too narrow, so it needn't be nearer the real one than the gap without."], "caution": "Some of these results are doubtful; see the notes after them.", "values": {"formation_energy_eV_per_atom": -0.356, "energy_above_hull_meV_per_atom": 7, "cohesive_energy_eV_per_atom": 3.25, "band_gap_eV": 2.64, "gap_is_direct": false, "least_direct_gap_eV": 2.66, "density_g_per_cm3": 3.6, "volume_Å3_per_atom": 32.66, "magnetic_order": "none", "formation_energy_with_spin_orbit_eV_per_atom": -0.352, "band_gap_with_spin_orbit_eV": 2.48, "least_direct_gap_with_spin_orbit_eV": 2.48, "dimensions_of_bonding": 0, "is_polar": false, "nearest_neighbours_Å": {"Ge–S": 2.22, "Ge–I": 2.5}, "neighbours": {"Ge1": "3 S at 2.23 Å and 1 I at 2.50 Å [GeS₃I tetrahedron, angles 106 to 113°]", "Ge2": "3 S (1 at 2.22 and 2 at 2.23 Å) and 1 I at 2.50 Å [GeS₃I tetrahedron, angles 104 to 114°]", "S1": "2 Ge at 2.23 Å (101° apart)", "S2": "2 Ge at 2.22 and 2.23 Å (101° apart)", "I1": "1 Ge at 2.50 Å", "I2": "1 Ge at 2.50 Å"}, "shortest_distances_of_other_pairs_Å": {"Ge–Ge": 3.43}, "lowest_mixture_of_other_formulas": [{"formula": "GeS2", "space_group": "I-42d", "share_of_atoms": 0.643, "formation_energy_eV_per_atom": -0.399, "structure_is_from": "the Materials Project"}, {"formula": "GeI4", "space_group": "Pa-3", "share_of_atoms": 0.357, "formation_energy_eV_per_atom": -0.298, "structure_is_from": "the Materials Project"}], "energy_above_that_mixture_meV_per_atom": 7}, "measured": ["Measured on Ge4S6I4 (trigonal): density 3.54 g/cm³ (calculated from X-ray cell)."], "structure": {"cell": {"a": 10.572, "c": 9.447}, "sites": [["Ge", "2d", "1/3", "2/3", 0.0646], ["Ge", "6g", 0.1753, 0.4599, 0.7671], ["S", "6g", 0.1094, 0.6139, 0.6787], ["S", "6g", 0.1616, 0.4427, 1.0012], ["I", "2d", "1/3", "2/3", 0.3289], ["I", "6g", -0.0107, 0.2113, 0.6806]], "relaxed_in": "r²SCAN+rVV10", "before_relaxation": {"source": "a calculated one from the Materials Project", "space_group": "P-3", "cell": {"a": 11.336, "c": 10.012}, "sites": [["Ge", "2d", "1/3", "2/3", 0.0532], ["Ge", "6g", 0.1885, 0.4701, 0.7702], ["S", "6g", 0.1209, 0.6108, 0.6862], ["S", "6g", 0.1757, 0.454, 0.9934], ["I", "2d", "1/3", "2/3", 0.3051], ["I", "6g", 0.0166, 0.2345, 0.6876]]}}, "notes_on_the_results": {"notes": ["Through its 3 S and 1 I, each Ge shares corners with 3 Ge (Ge–S–Ge 101°).", "The strongest bonds, judged by their lengths, form separate Ge₄S₆I₄ groups, and the shortest contact between those is S–I at 3.94 Å.", "The formation energy is relative to diamond Ge, orthorhombic S₈ and solid I₂.", "Another structure of this formula, one built by analogy with a form of Ge₂S₃Br₂, in space group P-1, is level with the crystal, and its volume is about 3% smaller.", "No moments survive from a start with parallel spins.", "The band gap is indirect, from a point near k = (0.17, 0.08, 0.2) to Γ. At their nearest, the two edges' k-points lie 0.20 Å⁻¹ apart. The least direct gap lies at a point near k = (0, 0, 0.2). Here k is in the reciprocal axes of the conventional cell.", "Its band edges weren't searched for again with spin–orbit coupling, so its gap with that may be too wide."]}, "run_times": {"relaxation_and_ground_state": ["r²SCAN+rVV10 single point (28 atoms, 12 k-points, spin-polarised): 17 s on 16 vCPUs (Intel Xeon).", "r²SCAN+rVV10 single point (28 atoms, 9 k-points): 17 s on 4 vCPUs (Intel Xeon).", "r²SCAN+rVV10 relaxation, 2 runs (28 atoms): 14 s (4×4×4 k-mesh, 2 steps) and 18 s (12 k-points, 7 steps) on 16 vCPUs (Intel Xeon).", "r²SCAN+rVV10 single point with band energies, 2 runs (28 atoms, 12 k-points): 22 s (bands at 26 k-points) and 47 s (bands at 35 k-points) on 16 vCPUs (Intel Xeon).", "r²SCAN+rVV10+SOC single point with band energies (28 atoms, 9 k-points, bands at 11 k-points): 25 s on 16 vCPUs (Intel Xeon).", "Together these used 39 vCPU-minutes."]}}